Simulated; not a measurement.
{"formula": "YZrFe4Si4", "space_group": "P4/mmm", "property": "optical response and colour of a metal", "method": {"name": "r²SCAN", "program": "dft", "known_error": "In our tests on 21 metals, its reflectance near 633 nm missed the measured one by 4 percentage points in the median, but by 19 to 28 in copper, TiN and AuAl₂, and in an earlier test by 38 in VN."}, "notes": ["The spectrum is that of independent particles, without local fields or spin–orbit coupling. The free electrons' damping isn't calculated, but taken as 0.1 eV. The transitions between bands are smeared by 0.1 eV, and their lifetimes, which would smooth peaks and dips, are left out.", "A reflectance is a flat surface's at normal incidence, and the colour is that of its mirror reflection in daylight. They and ε are means over polarisations. The film is free-standing and has that mean ε, and the sunlight is AM1.5G. The sphere is far smaller than the wavelength, and a value for a range is a mean over photon energy.", "These are the figures of the magnetic order that is given, and can change much with that order. The plasma energy and colour can be far off if the moments are false.", "The lowest plasmon is taken as the first energy at which ε₁ rises through zero with an ε₂ under 2, or under 5 if that zero is sharp. The strongest peak of energy loss can lie far higher. Over 8 eV ε₁ often grazes zero, so the plasmon can be many eV wide, and another zero could have counted. Its energy hasn't been tested against measurement.", "The remaining notes are on the crystal's structure and ground state.", "r²SCAN puts the magnetic metals Cr, Fe and Co too low in energy beside many of their compounds, so one that has been made can seem unstable, most of all where that element is among its competing phases.", "r²SCAN can give a metal moments that are too large, or that the real one lacks, and can choose the wrong order."], "structure": {"cell": {"a": 3.769, "c": 10.509}, "sites": [["Y", "1a", 0, 0, 0], ["Zr", "1d", 0.5, 0.5, 0.5], ["Fe", "4i", 0, 0.5, 0.2537], ["Si", "2g", 0, 0, 0.3901], ["Si", "2h", 0.5, 0.5, 0.1146]], "relaxed_in": "r²SCAN", "starting_structure": "a calculated one, made by putting other elements into a structure from the Materials Project or the Crystallography Open Database and relaxing it with the learned potential PET-OMat"}, "values": {"unscreened_plasma_energy_of_free_electrons_eV": 3.58, "least_unscreened_plasma_energy_over_polarisations_eV": 3.52, "polarisation_of_plasmon_and_onset": "none, as they are those of the mean ε", "lowest_plasmon_eV": 17.95, "interband_onset_eV": null, "reflectance_percent": {"450 nm": 42, "550 nm": 48, "633 nm": 51, "650 nm": 51}, "permittivity_at_633_nm": {"ε1": -0.04, "ε2": 17}, "interband_ε2": {"0.5 eV": 58, "0.75 eV": 37, "1 eV": 30, "1.25 eV": 25, "1.5 eV": 21, "2 eV": 16, "3 eV": 11, "5 eV": 9.2}, "plasmonic_quality_−ε1/ε2_at_633_nm": 0.0, "colour_CIELAB": {"L*": 75, "a*": 0, "b*": 6, "C*": 6}, "sunlight_absorbed_by_an_opaque_piece_percent": 46, "daylight_through_a_10_nm_film_percent": 30, "width_of_hyperbolic_range_eV": 0.0, "absorption_of_a_small_sphere_in_water_um2_per_um3": {"400 to 700 nm": 17, "700 to 1350 nm": 6.1}, "mean_interband_ε2_from_800_to_2500_nm": 32}, "ground_state": {"method": "r²SCAN", "program": "dft", "energy_above_hull_meV_per_atom": 15, "magnetic_order": "ferromagnetic"}, "notes_on_the_results": {"notes": ["The free electrons' plasma energy is 3.58 eV (3.5 across c and 3.7 along c). The mean ε₁ first rises through zero at 1.78 eV, but with an ε₂ of 18 that is too damped to count as a plasmon. The lowest zero that is sharp, or has little loss, is the plasmon at 17.95 eV.", "The mean ε₂ of the transitions between bands is already over 1 at 0.3 eV, the lowest energy that is looked at, so no onset is given. A clear window, in which it stays under 1 just above the plasmon, is looked for only where the plasmon lies under 5 eV.", "At 633 nm, by axis, ε is 0.99 + 17i across c and −2.1 + 16i along c. Depending on the polarisation, it reflects 50% across c and 53% along c, a contrast of 2 points by the unrounded values.", "The absorption of a small sphere of it in water has no strong, clear peak between 0.5 and 5 eV, but rises to 50 μm² per μm³ by 5 eV. The sphere's plasmon needs ε₁ near −3.5 and a small ε₂.", "From 0.92 eV to 1.65 eV, ε₁ is negative for one polarisation and positive for another, and that is the widest of several such stretches. But to count as hyperbolic it has to be larger in size than ε₂ in both, and no such range is 0.05 eV wide. Within that stretch it comes nearest at 1.08 eV, where ε is 1.4 + 30i across c and −16 + 28i along c."]}, "run_times": {"this_property": ["r²SCAN single point with independent-particle optics (10 atoms, 588 k-points, 147-point k-mesh for the optics, 134 bands, k·p interpolation between the k-points, spin-polarised): 2.0 min on 4 vCPUs (AMD EPYC)."]}}